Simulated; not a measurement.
{"formula": "ZnMnO(PO4)", "space_group": "C2/c", "property": "lattice thermal conductivity", "of": {"temperature_K": 600}, "method": {"name": "the phonons' Boltzmann equation with three-phonon, four-phonon and isotope scattering but none by spins, and wave-like tunnelling between branches, on forces from r²SCAN+U", "program": "The DFT code, phono3py 4.13 and FourPhonon 1.3, with our own scripts for the force constants", "known_error": "In our tests near 300 K, some in PBEsol, crystals that were too anharmonic for this method or had imaginary modes came out at 0.3 to 4 times the measured value."}, "notes": ["The crystal is taken as perfectly ordered, and any mixing of its elements on one kind of site, as in a solid solution, would usually lower the conductivity, and greatly if their masses differ widely.", "The forces are those of the antiferromagnetic state that was calculated, at 0 K. Heat that the spins carry is left out, and so is their scattering of phonons. That scattering would lower the lattice's part, above all where the spins are disordered. In our test at 300 K, MnF₂, MnO and MnTe, and NiO and Fe₂O₃ with a U, came out at 0.7 to 1.4 times their measured conductivities, but Cr₂O₃ at 3.4 times.", "An element's sites are numbered in the order in which the structure lists them.", "Wavevectors q are in the reciprocal axes of the conventional cell. After ≡ comes the shortest equivalent one.", "The remaining notes are on the crystal's structure and ground state.", "In our tests on oxides, the gap in r²SCAN with a U missed measured ones by 0.5 eV on average, and was about as often too wide as too narrow.", "r²SCAN+U can choose the wrong magnetic order, or give one to a crystal that really has none."], "caution": "Some of these results are doubtful; see the notes after them.", "values": {"conductivity_W_per_m_K": null}, "structure": {"cell": {"a": 7.172, "b": 8.32, "c": 6.834, "beta": 117.61}, "sites": [["Zn", "4e", 0, 0.3109, 0.25], ["Mn", "4a", 0, 0, 0], ["P", "4e", 0, 0.6339, 0.25], ["O", "4e", 0, 0.0851, 0.25], ["O", "8f", 0.0171, 0.2617, 0.5751], ["O", "8f", 0.1847, 0.4898, 0.8542]], "relaxed_in": "r²SCAN+U (U = 1.7 eV on Mn)", "starting_structure": "a calculated one from the Materials Project"}, "ground_state": {"method": "r²SCAN+U", "program": "dft", "energy_above_hull_meV_per_atom": 25, "magnetic_order": "antiferromagnetic"}, "notes_on_the_results": {"notes": ["The conductivity isn't settled, since at 600 K the calculated widths of its phonons are on average 12.5% of their frequencies, and we trust this perturbation theory only up to 8%. Without four-phonon scattering, whose calculated rates are unsure once they are so high, the mean width would be 7.8%. The fitted force constants give no imaginary phonon.", "The solution itself came to 1.37 W/(m K), as a mean over directions. That and the figures below may be far off, and count as no values. In our tests, crystals that were too anharmonic mostly came out at 0.4 to 0.9 times their measured conductivities, but CuI at 4 times. The force constants were fitted to the forces in 46 randomly displaced supercells, with Born charges found by perturbation theory with PBEsol+U, on the crystal as relaxed in that, with a U of 3.9 eV on Mn.", "By direction, the solution came to 1.44 W/(m K) along a, 1.18 along b and 1.50 along c.", "The heat capacity is 3.24 MJ/(m³ K). In displacements as large as classical thermal motion's, the cubic forces are 19% of the harmonic ones. The strongest bonds set that figure, which says little of a loosely held atom. Over all the modes, most of which carry little heat, the phonons' widths are on average 12.5% of their frequencies, and would be 7.8% without four-phonon scattering. Four-phonon collisions make 35% of the scattering of those that carry the heat.", "Half of the heat is carried by phonons below 170 cm⁻¹, and nine tenths below 724, in a spectrum that reaches 1123 and whose widest gap runs from 766 to 914. Half is carried by free paths of over 0.75 nm, in modes that hold 6.0% of the heat capacity. Half is carried by phonons that are faster than 2.4 km/s, and half by those that live longer than 0.35 ps. These medians follow whichever modes still carry the heat, so more scattering can raise them.", "By frequency, in steps of 100 cm⁻¹ from zero, the shares of the heat are 34, 19, 10, 12, 4, 2, 5, 8, 0 and 2%, with 4% above 1000. By branch, counted from the lowest at each wavevector, the first 6 carry 7, 12, 5, 9, 3 and 3%, and the other 42 together 62%.", "These are the 8 modes with the largest shares of the heat on this mesh of 490 wavevectors, each with its number of equivalent wavevectors, its frequency, speed and lifetime, and their joint share: branch 2 at q = (0, 0, 1/7), ×2, 29 cm⁻¹, 4.8 km/s, 4.6 ps, 2.5%; branch 4 at q = (1/7, 0, 0), ×2, 50 cm⁻¹, 6.0 km/s, 2.9 ps, 2.5%; branch 2 at q = (0, 1/5, 0), ×2, 32 cm⁻¹, 3.7 km/s, 4.0 ps, 1.6%; branch 2 at q = (1/7, 0, 0), ×2, 20 cm⁻¹, 2.7 km/s, 7.8 ps, 1.3%; branch 4 at q = (1/7, 0, −1/7), ×2, 55 cm⁻¹, 6.7 km/s, 1.1 ps, 1.3%; branch 4 at q = (0, 0, 1/7), ×2, 57 cm⁻¹, 6.8 km/s, 1.1 ps, 1.2%; branch 2 at q = (1/7, 0, −1/7), ×2, 29 cm⁻¹, 4.7 km/s, 2.3 ps, 1.2%; branch 1 at q = (1/7, 1/5, −1/7), ×4, 30 cm⁻¹, 3.9 km/s, 1.8 ps, 1.2%. The modes nearest Γ also stand for the longer waves that the mesh misses, so their shares, and those of the lowest frequencies, depend on the mesh. The four-phonon rates are sampled at random, so the lifetime and share of a mode that is scattered mostly that way can be far off.", "It would be 34% higher without four-phonon scattering, the same with one isotope of each element, and 1% lower by relaxation times, which treat every collision as resisting the flow. Tunnelling between modes gives 51% of it, or 0.70 W/(m K), which is left out of the shares of the heat above. Our own correction for the longest sound waves, which phono3py's mesh samples poorly, gives 4% of the conductivity. In grains of 100 nm, whose walls scatter every phonon, it is 1.35 W/(m K), or 99% as much. That includes 0.70 W/(m K) of tunnelling, which was calculated again with the walls' scattering added to the modes' widths. Of the heat in those grains, tunnelling aside, half is carried below 181 cm⁻¹ and nine tenths below 727, and the lowest three branches carry 23%. With tunnelling, the conductivity within such a grain is 1.41 W/(m K) along a, 1.17 along b and 1.49 along c. Tunnelling isn't calculated again for the mean values without four-phonon scattering and with one isotope of each element, but is held at 0.70 W/(m K).", "By the fitted force constants, the lowest optical mode at Γ is 22 cm⁻¹, moving the atoms mostly along a, with 51% of its kinetic energy on Zn and 40% on O (29% on O2 and 11% on O3); and the lowest mode of the waves that double the cell, at the zone-boundary point q = (1, 0, 0) ≡ (0, 1, 0), is 43 cm⁻¹, moving the atoms mostly along a, with 61% of its kinetic energy on Zn, 19% on O and 14% on Mn. Under 40 cm⁻¹ the fit can be off by tens of cm⁻¹, and can hide a weak instability. A mode can be low because its atoms are heavy, so these shares needn't show which atom is held most loosely.", "At 600 K its phonons are strongly damped. Heat then also shifts their frequencies, which is left out, and can change the value by a third or more.", "A separate calculation of its harmonic spectrum, by frozen waves, found no imaginary mode at its own wavevectors."]}, "run_times": {"this_property": ["Drawing of randomly displaced supercells: 2 s on 4 vCPUs (AMD EPYC).", "r²SCAN+U single point, 50 runs (spin-polarised): from 33 s (96 atoms, 6 k-points) to 3.6 min (160 atoms, 12 k-points) on 16 vCPUs (AMD EPYC), summing to 68 min.", "PBEsol+U single point, 2 runs (32 atoms, 32 k-points, spin-polarised): 24 to 25 s each on 4 vCPUs (AMD EPYC).", "PBEsol+U single point, 2 runs (32 atoms, spin-polarised): 18 s (120 k-points) and 21 s (128 k-points) on 16 vCPUs (AMD EPYC).", "PBEsol+U search for the lowest filling of the orbitals (32 atoms, 8 k-points, spin-polarised, light settings): 12 s on 4 vCPUs (AMD EPYC).", "PBEsol+U relaxation (32 atoms, 60 k-points, spin-polarised, 7 steps): 31 s on 16 vCPUs (AMD EPYC).", "PBEsol+U single point with band energies, 2 runs (32 atoms, 120 k-points, spin-polarised): 27 s (bands at 39 k-points) and 51 s (bands at 145 k-points) on 16 vCPUs (AMD EPYC).", "PBEsol+U DFPT permittivity and Born charges with their ground state (32 atoms, 72 k-points, further k-points of its own for the field's response, spin-polarised): 2.4 min on 16 vCPUs (AMD EPYC).", "phono3py and FourPhonon, phonon Boltzmann transport with three-phonon scattering and randomly sampled four-phonon processes, after a fit of force constants to given forces (16 atoms, 490 three-phonon q-points): 8.5 min on 16 vCPUs (AMD EPYC).", "Together these used 22 vCPU-hours."]}}